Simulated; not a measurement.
{"formula": "UGe3", "space_group": "Pm-3m", "property": "optical response and colour of a metal", "method": {"name": "r²SCAN", "program": "dft", "known_error": "In our tests on 21 metals, its reflectance near 633 nm missed the measured one by 4 percentage points in the median, but by 19 to 28 in copper, TiN and AuAl₂, and in an earlier test by 38 in VN."}, "notes": ["The spectrum is that of independent particles, without local fields or spin–orbit coupling. The free electrons' damping isn't calculated, but taken as 0.1 eV. The transitions between bands are smeared by 0.1 eV, and their lifetimes, which would smooth peaks and dips, are left out.", "A reflectance is a flat surface's at normal incidence, and the colour is that of its mirror reflection in daylight. They and ε are means over polarisations. The film is free-standing and has that mean ε, and the sunlight is AM1.5G. The sphere is far smaller than the wavelength, and a value for a range is a mean over photon energy.", "These are the figures of the magnetic order that is given, and can change much with that order. The plasma energy and colour can be far off if the moments are false. Correlation, which makes the electrons of a narrow f band heavier, is left out, so the real plasma energies are probably lower. Its magnetic order, with its orbitals, has less symmetry than the structure, and so adds to any difference between polarisations. Domains, or warmth, would average that part out. r²SCAN misplaces the f levels of uranium, so the transitions from or to them are unreliable.", "The lowest plasmon is taken as the first energy at which ε₁ rises through zero with an ε₂ under 2, or under 5 if that zero is sharp. The strongest peak of energy loss can lie far higher. Over 8 eV ε₁ often grazes zero, so the plasmon can be many eV wide, and another zero could have counted. Its energy hasn't been tested against measurement.", "The remaining notes are on the crystal's structure and ground state.", "A partly filled 5f shell has several states in r²SCAN, and a calculation can end in one that is up to 0.1 eV per atom above the lowest, with another gap and another ranking of the magnetic orders. In our tests, r²SCAN's volumes for metals with moments on uranium ran from 4% too small to 7% too large.", "DFT can miss strong correlation in the 5f bands of uranium, so the real states at the Fermi level may be quite different.", "r²SCAN can give a metal moments that are too large, or that the real one lacks, and can choose the wrong order."], "caution": "The crystal's structure or ground state is in some doubt; see the notes after the results.", "structure": {"cell": {"a": 4.234}, "sites": [["U", "1a", 0, 0, 0], ["Ge", "3c", 0, 0.5, 0.5]], "relaxed_in": "r²SCAN", "starting_structure": "a measured one from the Crystallography Open Database"}, "values": {"unscreened_plasma_energy_of_free_electrons_eV": 5.27, "lowest_plasmon_eV": 17.48, "interband_onset_eV": null, "reflectance_percent": {"450 nm": 61, "550 nm": 63, "633 nm": 64, "650 nm": 64}, "permittivity_at_633_nm": {"ε1": -6.0, "ε2": 32}, "interband_ε2": {"0.5 eV": 93, "0.75 eV": 51, "1 eV": 42, "1.25 eV": 40, "1.5 eV": 28, "2 eV": 30, "3 eV": 18, "5 eV": 11}, "plasmonic_quality_−ε1/ε2_at_633_nm": 0.19, "colour_CIELAB": {"L*": 84, "a*": -1, "b*": 2, "C*": 2}, "sunlight_absorbed_by_an_opaque_piece_percent": 33, "daylight_through_a_10_nm_film_percent": 14, "width_of_hyperbolic_range_eV": null, "absorption_of_a_small_sphere_in_water_um2_per_um3": {"400 to 700 nm": 11, "700 to 1350 nm": 4.0}, "mean_interband_ε2_from_800_to_2500_nm": 47}, "ground_state": {"method": "r²SCAN", "program": "dft", "energy_above_hull_meV_per_atom": 0, "magnetic_order": "antiferromagnetic"}, "notes_on_the_results": {"notes": ["The free electrons' plasma energy is 5.27 eV (5.4 along a, 5.4 along b and 4.9 along c). With the transitions between bands, the lowest plasmon lies at 17.48 eV, where the mean ε₁ rises through zero and ε₂, with the free electrons' part, is 0.25.", "The mean ε₂ of the transitions between bands is already over 1 at 0.3 eV, the lowest energy that is looked at, so no onset is given. A clear window, in which it stays under 1 just above the plasmon, is looked for only where the plasmon lies under 5 eV.", "The absorption of a small sphere of it in water has no strong, clear peak between 0.5 and 5 eV, but rises to 46 μm² per μm³ by 5 eV. The sphere's plasmon needs ε₁ near −3.5 and a small ε₂.", "From 1.63 eV to 1.77 eV, ε₁ is negative for one polarisation and positive for another. But to count as hyperbolic it has to be larger in size than ε₂ in both, and no such range is 0.05 eV wide. Within that stretch it comes nearest at 1.68 eV, where ε is −4.7 + 34i along c and 1.4 + 30i along b.", "The order of its spins splits polarisations that the structure makes alike, so its contrast between polarisations and any hyperbolic range may owe something to that order, and aren't given as values.", "The remaining notes are on the crystal's structure and ground state.", "The ground state's moments on uranium are the spins alone, without the orbital moments that spin–orbit coupling brings. The real moments on uranium, and their order, may be quite different, and in many such metals they vanish.", "In its magnetic order, a distortion strains the crystal by up to 0.3%, which is averaged out in the structure that is given."]}, "run_times": {"this_property": ["r²SCAN single point with independent-particle optics (8 atoms, 576 k-points, 69 empty bands, spin-polarised): 50 min on 4 vCPUs (Intel Xeon)."]}}